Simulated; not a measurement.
{"formula": "Rb3PbCl5", "space_group": "Pnma", "property": "refractive index and optical absorption", "method": {"name": "r²SCAN+rVV10 by independent particles, moved to HSE06's gap, without excitons, local fields, phonons or spin–orbit coupling", "program": "dft", "known_error": "In our tests on 54 crystals with direct gaps over 1.2 eV, it missed the refractive index measured below the gap by 3% on average, while Abbe numbers were about a quarter too high, and absorption near the edge was often only half the measured."}, "notes": ["If p, d or f levels of Pb form a band edge, spin–orbit coupling mixes them, which can brighten a weak or forbidden transition, though not one that parity forbids, and can shrink the spread between polarisations.", "The onsets share the error of HSE06's gap. In our tests on ten halides of Tl or Pb, HSE06 without spin–orbit coupling missed the measured gap by 0.3 eV on average, either way.", "In our tests on five halides of Tl or Pb, HSE06's gap with the coupling was 0.4 to 1.0 eV narrower than the measured one.", "Coordinates of k are in the reciprocal axes of the conventional cell.", "The remaining notes are on the crystal's structure and ground state.", "Without spin–orbit coupling, the gap in r²SCAN+rVV10 of a halide of Tl or Pb is typically about 10% too narrow.", "With spin–orbit coupling a gap in r²SCAN+rVV10 is usually too narrow, so it needn't be nearer the real one than the gap without."], "caution": "Some of these results are doubtful; see the notes after them.", "values": {"refractive_index_at_long_wavelengths": 1.76, "electronic_permittivity": 3.09, "refractive_index_at_589_nm": 1.79, "refractive_index_at_589_nm_by_polarisation": {"along a": 1.78, "along b": 1.81, "along c": 1.8}, "birefringence_at_long_wavelengths": 0.024, "birefringence_at_589_nm": 0.028, "abbe_number": 31, "onset_of_direct_absorption_at_1_per_μm_eV": 5.46, "onset_above_band_gap_eV": 0.05, "onset_of_direct_absorption_at_10_per_μm_eV": 5.58, "direct_absorption_at_589_nm_per_μm": 0, "efficiency_of_an_ideal_solar_cell_0.5_μm_thick_by_direct_absorption_percent": 0.0}, "structure": {"cell": {"a": 8.517, "b": 15.721, "c": 8.269}, "sites": [["Rb", "4c", 0.0817, 0.25, 0.1392], ["Rb", "8d", 0.2397, 0.0466, 0.4695], ["Pb", "4c", 0.425, 0.25, 0.8552], ["Cl", "4c", 0.2256, 0.25, 0.521], ["Cl", "8d", 0.0549, 0.1152, 0.8228], ["Cl", "8d", 0.1089, 0.6238, 0.6301]], "relaxed_in": "r²SCAN+rVV10", "starting_structure": "a measured one from the Crystallography Open Database"}, "ground_state": {"method": "r²SCAN+rVV10", "program": "dft", "energy_above_hull_meV_per_atom": 0, "magnetic_order": "none"}, "notes_on_the_results": {"notes": ["Every transition is moved up by 0.62 eV, which makes the least direct gap 5.45 eV, as in HSE06. The band gap in HSE06 is 5.42 eV, and without phonons nothing is absorbed between the two.", "The transition across r²SCAN+rVV10's least direct gap, at a point near k = (0.11, 0, 0.38), is weak: its Kane energy 2|p|²/m is 0.04 eV, as a mean over polarisations (0.12 along a, 0.00 along b and 0.00 along c). The first transition at that point whose mean Kane energy is 1 eV or more lies 0.26 eV higher.", "Some polarisation reaches 1 per μm at 5.45 eV, and at 5.61 eV all of them do, a spread of 0.16 eV. By axis, it is first reached at 5.48 eV along a, 5.61 eV along b and 5.45 eV along c.", "Up to 12 eV, the mean ε₂, smoothed by 0.1 eV, has a peak of 6.0 at 6.5 eV.", "Spin–orbit coupling, which is left out, narrows the least direct gap by 0.77 eV, and may move the onsets by as much.", "The remaining notes are on the crystal's structure and ground state.", "The ground state's band edges weren't searched for again with spin–orbit coupling, so its gap with that may be too wide."]}, "run_times": {"this_property": ["HSE06 single point with band energies (36 atoms, 4 k-points, bands at 9 k-points): 46 s on 32 vCPUs (AMD EPYC).", "r²SCAN+rVV10 single point with independent-particle optics (36 atoms, 18 k-points, 344 bands, k·p interpolation between the k-points): 63 s on 16 vCPUs (AMD EPYC).", "r²SCAN+rVV10 single point with independent-particle optics (36 atoms, 18 k-points, 1 k-point for the optics, 105 empty bands): 42 s on 16 vCPUs (AMD EPYC).", "Together these used 53 vCPU-minutes."]}}